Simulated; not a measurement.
{"formula": "La5Ni2Au", "space_group": "I4/mcm", "property": "relaxed structure and formation energy", "method": {"name": "r²SCAN", "program": "our DFT code", "known_error": "On alloys and other crystals with few anions or none in our tests, it missed measured formation enthalpies by 0.05 eV per atom and volumes by 1.5% on average. Its competing phases and elements may have used any of our builds. Put on one zero, their energies agreed within 0.13 meV per atom in nine of ten, but about one magnetic run in fifty ended in another state."}, "notes": ["A learned potential took the relaxation's first steps, and DFT finished it. No distortion of lower symmetry was looked for, except any that an order of spins or orbitals brings, so the crystal may be unstable against one.", "The values with spin–orbit coupling rest on a further run, with no atom moved and the spins started along c. All the others leave it out. In our tests on six compounds, our DFT code and VASP differed by 0.01 eV per atom on average in the coupling's effect on the formation energy.", "The hull is built from a list of measured and predicted phases of these elements, in the same method. Most of those were relaxed by a learned potential and then loosely by DFT, which in a few left the potential's cell as it was.", "In our tests the cohesive energies of 22 transition metals missed by 0.4 eV per atom on average, and a compound carries its elements' errors in proportion.", "The states at the Fermi level are averaged over about 0.1 eV.", "A label such as La1 counts that element's sites, in the structure's order.", "The formation energy is relative to double hcp La, ferromagnetic fcc Ni and fcc Au.", "Our list of phases has no other structure of this formula, so none was compared."], "caution": "Some of these results are doubtful; see the notes after them.", "structure": {"cell": {"a": 8.047, "c": 13.295}, "sites": [["La", "4c", 0, 0, 0], ["La", "16l", 0.1607, 0.6607, 0.139], ["Ni", "8h", 0.382, 0.882, 0], ["Au", "4a", 0, 0, 0.25]], "relaxed_in": "r²SCAN", "before_relaxation": {"source": "a calculated one from the Alexandria database", "space_group": "I4/mcm", "cell": {"a": 8.02, "c": 13.457}, "sites": [["La", "4c", 0, 0, 0], ["La", "16l", 0.1606, 0.6606, 0.1392], ["Ni", "8h", 0.3775, 0.8775, 0], ["Au", "4a", 0, 0, 0.25]]}}, "values": {"formation_energy_eV_per_atom": -0.361, "energy_above_hull_meV_per_atom": 23, "cohesive_energy_eV_per_atom": 4.41, "band_gap_eV": 0.0, "states_at_fermi_level_per_eV_per_atom": 0.89, "unenhanced_sommerfeld_coefficient_mJ_per_K2_per_mol_of_atoms": 2.1, "density_g_per_cm3": 7.78, "volume_Å3_per_atom": 26.91, "magnetic_order": "ferromagnetic", "kind_of_order_is_decided_in_this_method": true, "net_moment_μB_per_formula_unit": 1.31, "formation_energy_with_spin_orbit_eV_per_atom": -0.371, "band_gap_with_spin_orbit_eV": 0.0, "states_at_fermi_level_with_spin_orbit_per_eV_per_atom": 0.91, "dimensions_of_bonding": 3, "is_polar": false, "nearest_neighbours_Å": {"Ni–Ni": 2.69, "La–Ni": 2.93, "La–Au": 3.32}, "neighbours": {"La1": "4 Ni at 3.22 Å, 2 Au at 3.32 Å and 8 La at 3.54 Å", "La2": "3 Ni (2 at 2.93 and 1 at 3.12 Å), 2 Au at 3.36 Å and 7 La at 3.54 to 3.92 Å", "Ni": "1 Ni at 2.69 Å and 8 La (4 at 2.93, 2 at 3.12 and 2 at 3.22 Å)", "Au": "10 La (2 at 3.32 and 8 at 3.36 Å)"}, "lowest_mixture_of_other_formulas": [{"formula": "La7Ni3", "space_group": "P6_3mc", "share_of_atoms": 0.536, "formation_energy_eV_per_atom": -0.2, "structure_is_from": "the Materials Project"}, {"formula": "La2NiAu", "space_group": "Pnma", "share_of_atoms": 0.357, "formation_energy_eV_per_atom": -0.585, "structure_is_by_analogy": true}, {"formula": "La2Au", "space_group": "Pnma", "share_of_atoms": 0.107, "formation_energy_eV_per_atom": -0.632, "structure_is_from": "the Materials Project"}], "energy_above_that_mixture_meV_per_atom": 23}, "notes_on_the_results": {"notes": ["DFT often gives a metal weak moments that the real one lacks, so this one's may not be real."]}, "run_times": {"relaxation_and_ground_state": ["The learned potential PET-OMat, first guess at the structure, which DFT may not use (16 atoms): 6 s on 4 vCPUs (Intel Xeon).", "Our DFT code, r²SCAN single point, 7 runs (16 atoms): from 23 s (75 k-points, light settings) to 72 s (3×3×3 k-mesh, spin-polarised) on 4 vCPUs (Intel Xeon), summing to 6.0 min.", "Our DFT code, r²SCAN single point, 4 runs (16 atoms, spin-polarised): from 41 s (200 k-points) to 3.4 min (75 k-points, light settings) on 16 vCPUs (Intel Xeon), summing to 7.6 min.", "Our DFT code, r²SCAN relaxation, 2 runs (16 atoms): 22 s (200 k-points, 4 steps) and 58 s (5×5×5 k-mesh, spin-polarised, 5 steps) on 16 vCPUs (Intel Xeon).", "Our DFT code, r²SCAN single point with band energies (16 atoms, 200 k-points, bands at 59 k-points, spin-polarised): 1.8 min on 16 vCPUs (Intel Xeon).", "Our DFT code, r²SCAN single point with density of states (16 atoms, 75 k-points, 600-point k-mesh for the density of states, spin-polarised): 26 s on 16 vCPUs (Intel Xeon).", "Our DFT code, r²SCAN+SOC single point with density of states (16 atoms, 75 k-points, 600-point k-mesh for the density of states): 4.5 min on 16 vCPUs (Intel Xeon).", "Together these used 4.6 vCPU-hours."]}}